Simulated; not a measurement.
{"property": "migration barrier of a dopant or an impurity", "host": "AlN", "host_structure": "wurtzite", "guest": "In", "defect": "interstitial In", "charge": 3, "unpaired_electrons": 0, "choice_of_charge": "A rough first look in r²SCAN tried the charges +3 and +1. This one was taken as the lowest of those over part of the gap. It needn't be the stable one at a given Fermi level.", "definition": "The highest point of the lowest path that was found on which the guest can travel without end in at least one direction, counted from the defect's lowest form (a form is a relaxed local minimum), at a fixed charge and spin. As for diffusion in equilibrium, the path needn't pass through that form, though a guest that starts there has to get out of it first. The guest may take a host atom's site while that atom stays beside it (within 3.3 Å for the lowest form, unless the path has a lower one, and about 4.7 Å on the way, or 0.3 Å more in the larger cell). It leaves out the energy to form the defect, and any trapping at others.", "method": "Plane-wave PAW DFT in our DFT code, on the host's r²SCAN lattice, with the supercell fixed and all atoms free. Forms were relaxed from many starts and joined by climbing-image elastic bands, in r²SCAN at 420 eV, in 96 sites with one mean-value k-point. The search then went on from its low forms and hops in 300 sites with the Γ point. In all it took 168 relaxations and 137 bands in r²SCAN. r²SCAN's barrier is from single points on the deciding structures, at 520 eV with one mean-value k-point. HSE06's adds to each of those the change from r²SCAN to HSE06 in the 96-site cell, where both relaxed the forms and the bands. HSE06 had no search of its own. The barrier has no spin polarisation. Single points at 420 eV, with the searches' k-points, then tested the lowest form and the highest saddle against r²SCAN's triplet and, if that lay under 2.5 eV above, against a start with opposite spins. Warnings about magnetism can come from those. A charged cell has a uniform background, and no correction, which would nearly cancel in a barrier. There is no zero-point, thermal, spin–orbit or added dispersion term.", "known_errors": "Against measured barriers of interstitials, r²SCAN missed 13 in covalent semiconductors, mostly silicon, by 0.11 eV on average (at worst 0.75 too low); 5 of H, Li and He in TiO₂, SnO₂ and In₂O₃ by 0.42 eV on average (at worst 1.15 too low); and 10 loosely measured ones, most in nitrides, by 0.43 eV on average (at worst 1.15 too low). HSE06 did about as well. None was of a halogen or in HfO₂, ZrO₂ or Al₂O₃, and a measured barrier can include trapping or be along a harder direction. The search can miss a lower form or path. A second one, with other random starts and twice the effort, moved 3 of 97 barriers by over 0.1 eV. VASP, on the same structures, came within 0.02 eV of 18 r²SCAN barriers of closed-shell defects in hosts with a gap, on average, and 0.11 at worst.", "doubts": ["Some of these results are doubtful; see the notes after them."], "migration_barrier_eV": {"r2SCAN": 1.89, "HSE06": 1.95}, "r2SCAN_barrier_is_for_travel": "within the (0 0 1) plane", "directions": {"about": "These are r²SCAN's as relaxed, and those by extent count from form A. Directions and planes are in the conventional cell, and stand for their equivalents, which together may span more dimensions than one path does. All but the lowest had a lighter search, and so are upper bounds.", "r2SCAN_barriers_by_extent_of_travel_eV": {"within the (0 0 1) plane": 1.88, "in all three dimensions": 2.12}, "if_it_never_rests_on_a_host_site": {"r2SCAN_barrier_eV": 1.01, "from_a_form_whose_r2SCAN_energy_is_eV": 0.98, "which_is": "In between the sites. Nearest to the guest are 1 N at 2.00 Å, 4 N at 2.22 to 2.26 Å and 1 Al at 2.44 Å."}}, "path": {"about": "Structures and energies here are r²SCAN's as relaxed, before the final single points, and energies count from form A. A letter stands for all of a form's copies by symmetry, and a hop may be taken either way. Up to five of the lowest forms are listed, with those on the path. Other atoms than those named may lie well off their sites.", "forms": {"A": {"r2SCAN_energy_eV": 0.0, "is": "In on a site of Al, with a displaced Al atom 2.8 Å from it. Nearest to the guest are 4 N at 2.05 to 2.16 Å."}, "B": {"r2SCAN_energy_eV": 0.12, "is": "In on a site of Al, with a displaced Al atom 2.6 Å from it. Nearest to the guest are 4 N at 2.03 to 2.20 Å."}, "C": {"r2SCAN_energy_eV": 0.22, "is": "In 0.3 Å from a site of Al, with a displaced Al atom 2.6 Å from it. Nearest to the guest are 4 N at 2.04 to 2.20 Å."}, "D": {"r2SCAN_energy_eV": 0.35, "is": "In 0.4 Å from a site of Al, with a displaced Al atom 2.5 Å from it. Nearest to the guest are 4 N at 1.98 to 2.21 Å."}, "E": {"r2SCAN_energy_eV": 0.41, "is": "In 0.4 Å from a site of Al, with a displaced Al atom 2.5 Å from it. Nearest to the guest are 4 N at 1.97 to 2.30 Å."}, "F": {"r2SCAN_energy_eV": 0.98, "is": "In between the sites. Nearest to the guest are 1 N at 2.00 Å, 4 N at 2.22 to 2.26 Å and 1 Al at 2.44 Å."}, "G": {"r2SCAN_energy_eV": 1.01, "is": "In between the sites. Nearest to the guest are 6 N at 2.09 to 2.49 Å and 4 Al at 2.53 to 2.56 Å."}}, "hops": [{"hop": 1, "between": ["B", "A"], "largest_moves": "Al by 0.7 Å", "r2SCAN_energies_along_it_eV": [0.12, 0.15, 0.12, 0.04, 0.0]}, {"hop": 2, "between": ["F", "B"], "largest_moves": "Al by 1.8 Å and In by 1.4 Å", "r2SCAN_energies_along_it_eV": [0.98, 1.41, 1.88, 1.45, 0.58, 0.23, 0.12], "is_the_highest": true}, {"hop": 3, "between": ["F", "G"], "largest_moves": "Al by 0.8 Å and In by 0.5 Å", "r2SCAN_energies_along_it_eV": [0.98, 1.08, 1.18, 1.09, 1.01]}], "a_sequence_of_hops_that_repeats": [1, 2, 3, 3, 2, 1], "at_the_highest_saddle": "Nearest to the guest are 3 N at 1.98 to 2.17 Å and 1 Al at 2.47 Å."}, "r2SCAN_as_relaxed_by_sites_in_the_supercell_eV": {"96": 1.5, "300": 1.88, "96, for the larger cell's form and saddle": 1.58}, "structures": {"about": "The cells are the host's r²SCAN ones. The atoms are those within 4.5 Å of the guest, in Å from it, as r²SCAN relaxed them. The saddle needn't lie beside the lowest form.", "space_group": "P6_3mc (186)", "conventional_cell_ang": [[3.107, 0.0, 0.0], [-1.553, 2.69, 0.0], [0.0, 0.0, 4.978]], "supercell_ang": [[0.0, 0.0, 14.935], [15.533, 0.0, 0.0], [-7.767, 13.452, 0.0]], "lowest_form": ["In 0.00 0.00 0.00", "N -1.64 0.94 -0.79", "N 0.11 -0.06 2.06", "N 0.27 -1.95 -0.88", "N 1.83 0.75 -0.88", "Al 1.93 -1.11 -1.71", "Al -1.49 0.86 2.46", "Al -1.50 2.68 -0.12", "Al -3.07 -0.05 -0.12", "Al 1.69 2.63 -0.14", "Al -1.43 -2.78 -0.14", "Al 0.10 -1.89 2.50", "Al 1.69 0.86 2.50", "Al -1.51 0.87 -2.65", "N 0.12 -0.07 -3.18", "Al 1.69 -2.90 0.05", "Al 3.35 -0.01 0.05", "Al -0.07 -1.92 -2.80", "Al 1.63 1.02 -2.80", "N -2.99 -0.06 1.78", "N -1.45 2.62 1.78", "N -1.41 -2.73 1.75", "N 1.66 2.59 1.75", "N 0.12 3.49 -0.72", "N -2.97 -1.85 -0.72", "N 3.15 -1.82 -0.57", "N 3.22 -0.04 1.88", "N 1.65 -2.77 1.88", "Al -2.99 -1.85 2.37", "Al 0.11 3.52 2.37", "N -3.02 -0.07 -3.23", "N -1.45 2.65 -3.23", "Al 0.08 3.57 -2.62", "Al -3.06 -1.85 -2.62", "Al 3.22 -1.86 2.44", "N 1.67 -2.66 -3.19", "N 3.14 -0.11 -3.19"], "highest_saddle": ["In 0.00 0.00 0.00", "N 0.69 0.55 1.77", "N 0.66 -1.39 -1.37", "N -0.95 1.50 -1.26", "Al 0.64 1.27 -2.02", "N -0.80 -2.06 1.18", "Al -0.93 -2.30 -0.77", "Al 0.77 -1.34 2.09", "N -2.35 0.57 1.20", "Al -2.55 0.58 -0.73", "Al -0.91 1.55 2.04", "N -2.40 -1.23 -1.29", "N 2.31 1.53 -1.46", "Al 2.26 -2.16 -0.68", "Al -2.41 -1.23 1.84", "N 2.24 -2.12 1.23", "Al 2.30 1.49 1.92", "Al -0.90 3.30 -0.62", "Al 0.70 -1.32 -3.25", "N -0.86 3.25 1.26", "N 0.72 0.62 -3.74", "Al 3.79 0.56 -0.71", "N 3.77 0.57 1.20", "Al 2.28 3.28 -0.68", "N 2.25 3.24 1.22", "N 0.71 -1.28 3.91", "N 3.78 -1.23 -1.29", "Al -2.43 -1.25 -3.21", "N -0.90 1.49 3.88", "N -0.88 -4.02 -1.31", "Al -0.99 1.50 -3.96", "N 0.68 4.10 -1.30", "Al 3.81 -1.22 1.82", "Al -0.85 -3.93 1.80", "N -0.88 -2.14 -3.79", "Al 0.70 0.58 4.35", "N -4.02 1.48 -1.30"]}, "notes_on_the_results": {"doubts": ["r²SCAN's barrier changed by +0.38 eV from the smaller supercell to the larger, so it may not be converged in the cell's size.", "In r²SCAN a form with the displaced host atom further from the guest, or the host further rearranged, lies up to 0.3 eV below the lowest compact form. It isn't the zero here, so the barrier may be too low by that much, or the defect may break up before it travels."]}, "warnings_in_any_run_including_those_set_aside": {"cutoff_below_recommended": "The cutoff of 420 eV is below the recommended 500 eV.", "neb_end_point": "The first end point is at least 0.011 eV higher than another geometry on the same side of the energy maximum, so the barrier from this end point is underestimated."}, "run_times": ["a first look at one charge, with several r²SCAN relaxations side by side, in our DFT code (97 atoms): 116 s on 16 vCPUs (AMD EPYC).", "a stretch of the search, which is many r²SCAN relaxations and elastic bands, in our DFT code, 4 runs (97 to 301 atoms): 429 to 6,059 s each on 16 vCPUs (AMD EPYC).", "r²SCAN single point, in our DFT code, 2 runs (97 atoms): 14 to 17 s each on 16 vCPUs (AMD EPYC).", "r²SCAN single point, at the higher cutoff and on the finer mesh, in our DFT code, 5 runs (301 atoms): 42 to 58 s each on 16 vCPUs (AMD EPYC).", "relaxations in r²SCAN and then in HSE06, in our DFT code, 2 runs (97 atoms): 56 to 70 s each on 16 vCPUs (AMD EPYC).", "elastic bands in r²SCAN and then in HSE06, with their ends' relaxations, in our DFT code, 3 runs (97 atoms): 194 to 217 s each on 16 vCPUs (AMD EPYC).", "HSE06 single point, in our DFT code (97 atoms): 36 s on 16 vCPUs (AMD EPYC).", "r²SCAN single points that test a closed shell against spin-polarised states, in our DFT code, 3 runs (97 to 301 atoms): 44 to 114 s each on 16 vCPUs (AMD EPYC)."]}